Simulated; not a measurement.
{"title": "Selective deposition: binding and first reactions of BuCCH [1-hexyne] on bare Mo(110)", "notation": "A star marks what is bound to the surface.", "series": [{"series": "Selective deposition: BuCCH [1-hexyne] on each surface", "what_changes": "the surface"}, {"series": "Selective deposition: each inhibitor on bare Mo(110)", "what_changes": "the inhibitor"}], "method": {"slab": "The slab was cut from the bulk crystal, with 4 atomic layers. The lowest 2 are held at the bulk's places. For this record DFT relaxed all but the 32 held atoms of the slab's 64 (Mo₆₄), in a periodic cell of 10.89 by 10.89 Å at 109° (1.12 nm²) that is 27.5 Å high.", "dft": "Plane-wave PAW DFT, with a cutoff of 510 eV (around which the plane waves fade out), a 3×3 mesh of k-points centred on Γ, Gaussian smearing of 0.2 eV and a dipole correction. Each gas is one molecule in a box, at the same cutoff. Structures were converged on r²SCAN+rVV10's own forces, to 0.03 eV/Å unless a doubt says otherwise, by our optimiser, in which a learned potential only chooses the next point. Each energy is then a single point with a search for lower electronic states, magnetic ones included. The values in optB88-vdW, rev-vdW-DF2 and RPBE are such single points on r²SCAN+rVV10's structures, and not those methods' own minima or saddles. RPBE has no dispersion term, so can put a state that dispersion binds, as it does a large adsorbed molecule, far too high.", "search_for_poses": "Poses of the whole molecule were proposed by the learned potential PET-MAD-S 1.6.0 and another learned potential, from 240 starts and by brief heating. DFT relaxed 6 of the lowest. The bound state is the lowest that stayed whole, of those and of the reactions' own starts, and a lower one may exist.", "search_for_reactions": "The sorts of reaction were chosen by rule, from the molecule's groups and the face's sites. Each was searched with the potential PET-MAD (PET-MAD-S 1.6, learned from r²SCAN without spin), with D3(BJ) added, from many docked starts at a few sites of each kind and from the lowest poses, by climbing from half-made bonds and by driving them. DFT followed the likeliest paths of the likeliest sorts, going by their tops and by how firmly their products are held. A product is its own path's, and a lower one may lie at another site. A saddle has a negative curvature in DFT, and was followed down on both sides. No barrier was searched for between the gas, the bound state and a path's own start. A lower path, or another reaction altogether, may exist.", "warnings": "The optimiser's points go through the program's interface for dynamics, which can warn of a trajectory's energy whenever the search jumps to an unrelated structure. A real change of electronic state at a given structure shows against its single point, and is then listed as a doubt.", "states": "All of these are r²SCAN+rVV10's, unless a key names another method. An atom's number is its place in the cell, and a bonded neighbour is any atom within about 1.3 times the sum of the covalent radii, which at a saddle can be a mere contact. Energies count from the surface before the step, with any arriving gas far away. An imaginary wavenumber is from DFT's curvature along a direction that the optimiser's model gave, so its size is a lower limit. Where a molecule has no bound empty level, its LUMO is a state of its box. A d band's centre is taken from 10 eV below the Fermi level to 5 eV above. The dipole is the whole cell's, and is positive where its positive end is on top. Lists of vibrations hold the other atoms still, and so can give a smaller imaginary one. Positions are those of the molecule and the atoms that hold it, with the vacuum along +z."}, "known_errors": ["This method's transition states missed our check against measurements: r²SCAN+rVV10 put 18 of 19, mostly of small molecules on silicon and metals, lower against the gas than experiments do, and was off by 0.38 eV on average (76% of their mean size, or 3.7 decades in a rate at 250 °C), and rev-vdW-DF2 by 0.30 eV (59%). A second check judged r²SCAN+rVV10's mean errors by pass marks that we fixed beforehand. Its measurements are mostly of small molecules, and its desorptions mostly of weakly bound ones, near 200 K. The 55 free-energy barriers to desorption from metals were 22% off, mostly too high, which passes, but is no better than guessing one value for all (rev-vdW-DF2 was 30% off, mostly too low, and misses). Without Au and Ag r²SCAN+rVV10's error is 32%, which would miss. The 31 on bare oxides and graphite were 18% off, which passes (rev-vdW-DF2 was 29% off, and misses). The 20 prefactors of desorption were 1.5 decades off, mostly too high, which only just passes, but is no better than guessing one value for all. The 16 free-energy barriers to a first reaction on metals were 26% off, mostly too low, which misses (rev-vdW-DF2 was 26% off, mostly too low, and misses). The 14 free-energy barriers to a layer's decomposition on metals were 51% off, mostly too high, which misses, and is no better than guessing one value for all (rev-vdW-DF2 was 50% off, and misses). The worst was four times too high, in a perfect layer that left its fragments no free site, and 3 more layers gave no value. The 10 chances that a precursor reacts at a collision were 4.2 decades off, too high in 8, which misses, and is no better than guessing one value for all (rev-vdW-DF2 was 4.0 decades off, too high in 8, and misses). About half of those references are our estimates from the dose that saturates a face, whereas the calculation is for its best site. The 12 chances that H₂ or CH₄ reacts at a collision with a metal were 1.6 decades off, too high in 12, which passes (rev-vdW-DF2 was 1.0 decades off, too high in 10, and passes). The 43 full layers' densities were 27% off, which misses. On metals the outcome was right for 42 of 43 molecules that react on heating, and 18 of 27 that leave whole, which misses. Another 5 of its slowest cases hadn't ended. No rate was checked for a precursor of Mo, Ru or Hf, on a native oxide, or for any precursor on a layer.", "In r²SCAN+rVV10, 39 bound states moved by 0.02 eV on average (1% of the binding), and by 0.2 eV at most. The tops of 34 fastest reactions moved by 0.11 eV (11% of the barrier): four were lower by 0.1 to 0.5 eV, and three were higher, the worst by 0.8 and 1.2 eV. Once a slower reaction's top fell by 0.5 eV, which made it the fastest. Both searches share their potentials and their rules for sites, so they can miss the same path.", "Outside the rates, energies are electronic ones, extrapolated to no smearing, with no zero-point, thermal or entropy terms and no spin–orbit coupling. They hold for this slab and coverage, and the slab's size wasn't varied for this case.", "The face is one ideal slab, without steps, defects or impurities other than any that its description names, and it carries one such molecule in each cell.", "These are calculated steps on ideal slabs, and no forecast of whether or where a film grows, even where the methods agree. A rule that we built on such steps called 22 of 50 published cases of selective deposition rightly (44%), where always saying “no selectivity” gets 25."], "binding": {"value": {"quantity": "adsorption energy, which is negative where it binds. With its sign turned it's the barrier to desorption, if none lies in the way of adsorption", "eV": {"r²SCAN+rVV10": -4.65, "optB88-vdW": -4.13, "rev-vdW-DF2": -4.26, "RPBE": -2.84}, "agreement": "The slab's 3 methods with dispersion agree on the sign, and span 0.52 eV, or 11% of r²SCAN+rVV10's value. RPBE, without dispersion, has the same sign as r²SCAN+rVV10."}, "relaxed_poses_above_the_lowest_in_r²SCAN+rVV10_eV": "0.00, 0.00, 0.00, 0.05, 0.05, 0.07. These are the relaxations' own energies, before any search for a lower magnetic state.", "held_by": "6 bonds between its C and the face's Mo", "shortest_distances_Å": {"its C to the face's Mo": 2.14}, "its_most_stretched_bond": "C–C, by 18%", "states": {"the surface alone": {"bonded_neighbours_Å": {"Mo49": "10 Mo at 2.65 to 3.15", "Mo62": "10 Mo at 2.65 to 3.14"}, "bader_charges_e": {"Mo49": -0.07, "Mo62": -0.07}, "work_function_eV": 4.74, "d_band_centres_from_the_fermi_level_eV": {"Mo49": -0.34, "Mo62": -0.34}, "dipole_e_Å": 0.08}, "the free molecule": {"bonded_neighbours_Å": {"C65": "H71 1.06, C66 1.20", "C66": "C65 1.20, C67 1.45"}, "bader_charges_e": {"C65": 0.06, "C66": -0.44}, "homo_lumo_gap_eV": {"r²SCAN+rVV10": 6.46}}, "the bound molecule": {"bonded_neighbours_Å": {"Mo49": "C66 2.14, 10 Mo at 2.68 to 3.14", "Mo62": "C65 2.16, 10 Mo at 2.69 to 3.15", "C65": "H71 1.10, C66 1.42, Mo62 2.16, Mo61 2.30, Mo50 2.30", "C66": "C65 1.42, C67 1.52, Mo49 2.14, Mo61 2.29, Mo50 2.32"}, "bader_charges_e": {"Mo49": 0.3, "Mo62": 0.29, "C65": -0.68, "C66": -0.63, "sum over the atoms from the gas": -1.24}, "work_function_eV": 3.95, "dipole_e_Å": 0.55}}, "vibrations": {"method": "r²SCAN+rVV10, harmonic, with imaginary wavenumbers written as negative", "moving_atoms": "C6H10", "zero_point_energy_less_the_reactants_eV": -0.02, "wavenumbers_per_cm": [3090, 3087, 3043, 3015, 3012, 3007, 2994, 2989, 2861, 2658, 1487, 1485, 1467, 1443, 1439, 1395, 1354, 1332, 1310, 1272, 1241, 1225, 1217, 1136, 1100, 1063, 1057, 1003, 927, 896, 833, 816, 788, 774, 603, 514, 422, 398, 337, 287, 275, 247, 191, 131, 117, 82, 56, 32]}, "positions_Å": "Mo49 3.65 5.13 12.65; Mo50 2.73 7.72 12.66; Mo61 0.88 5.14 12.62; Mo62 -0.01 7.72 12.65; C65 1.23 6.81 14.15; C66 2.37 5.97 14.15; C67 3.01 5.44 15.42; C68 2.10 4.51 16.25; C69 1.92 3.11 15.68; C70 1.05 2.22 16.54; H71 0.81 7.09 15.13; H72 3.32 6.30 16.02; H73 3.95 4.90 15.19; H74 2.54 4.42 17.25; H75 1.12 4.99 16.37; H76 2.90 2.65 15.50; H77 1.40 3.22 14.69; H78 0.05 2.64 16.66; H79 1.48 2.10 17.54; H80 0.94 1.23 16.10"}, "reactions": [{"sort": "scission of its C–H bond", "equation": "BuCCH → C₆H₉* + H*, by C–H scission", "reacting_bonds": {"where_the_path's_search_began": "at a C bonded to one C and one H, with the molecule's H brought to a Mo atom bonded to ten Mo, and its C to a Mo atom bonded to ten Mo", "bonds_to_break": ["C65–H71"], "pairs_that_the_search_drew_together": ["H71–Mo52", "C65–Mo64"]}, "outcome": "One saddle was found on the path.", "values": [{"quantity": "barrier, from the bound molecule to the highest saddle", "eV": {"r²SCAN+rVV10": 1.11, "optB88-vdW": 1.12, "rev-vdW-DF2": 1.06, "RPBE": 1.06}, "agreement": "The slab's 3 methods with dispersion span 0.06 eV, or 5% of r²SCAN+rVV10's value."}, {"quantity": "energy of the highest saddle, from the reactants apart", "eV": {"r²SCAN+rVV10": -3.54, "optB88-vdW": -3.02, "rev-vdW-DF2": -3.19, "RPBE": -1.78}, "agreement": "The slab's 3 methods with dispersion agree on the sign, and span 0.52 eV, or 15% of r²SCAN+rVV10's value. RPBE, without dispersion, has the same sign as r²SCAN+rVV10."}, {"quantity": "reaction energy with all the products on the surface, from the reactants apart", "eV": {"r²SCAN+rVV10": -4.71, "optB88-vdW": -4.14, "rev-vdW-DF2": -4.28, "RPBE": -2.85}, "agreement": "The slab's 3 methods with dispersion agree on the sign, and span 0.57 eV, or 12% of r²SCAN+rVV10's value. RPBE, without dispersion, has the same sign as r²SCAN+rVV10."}], "notes": ["In the potential, 1 of the 27 paths that were found reached the product with no saddle."], "states": [{"state": "the path's start", "is": "a minimum", "energy_eV": -4.65, "lengths_Å": {"C65–H71": 1.1, "H71–Mo52": 2.69, "C65–Mo64": 2.3}, "bonded_neighbours_Å": {"Mo52": "C65 2.16, 10 Mo at 2.69 to 3.15", "Mo64": "C66 2.29, C65 2.30, 10 Mo at 2.67 to 3.17", "C65": "H71 1.10, C66 1.42, Mo52 2.16, Mo64 2.30, Mo49 2.30", "H71": "C65 1.10"}, "bader_charges_e": {"Mo52": 0.29, "Mo64": 0.3, "C65": -0.68, "H71": 0.04, "sum over the atoms from the gas": -1.24}, "work_function_eV": 3.96, "dipole_e_Å": 0.55, "other_bonds_since_the_reactants": "Mo49–C65, Mo49–C66, Mo52–C65, Mo61–C66 and Mo64–C66 formed"}, {"state": "the saddle", "is": "a saddle", "energy_eV": -3.54, "lengths_Å": {"C65–H71": 1.4, "H71–Mo52": 1.98, "C65–Mo64": 2.21}, "imaginary_wavenumber_per_cm": 956, "bonded_neighbours_Å": {"Mo52": "H71 1.98, C65 2.06, 10 Mo at 2.63 to 3.23", "Mo64": "H71 2.06, C65 2.21, C66 2.32, 10 Mo at 2.67 to 3.18", "C65": "H71 1.40, C66 1.41, Mo52 2.06, Mo49 2.17, Mo64 2.21", "H71": "C65 1.40, Mo52 1.98, Mo64 2.06"}, "bader_charges_e": {"Mo52": 0.33, "Mo64": 0.32, "C65": -0.83, "H71": -0.11, "sum over the atoms from the gas": -1.43}, "work_function_eV": 4.1, "dipole_e_Å": 0.46, "other_bonds_since_the_reactants": "Mo49–C65, Mo49–C66, Mo61–C66 and Mo64–C66 formed"}, {"state": "the path's end", "is": "a minimum", "energy_eV": -4.71, "lengths_Å": {"C65–H71": 2.81, "H71–Mo52": 2.03, "C65–Mo64": 2.17}, "bonded_neighbours_Å": {"Mo52": "C65 2.02, H71 2.03, 10 Mo at 2.67 to 3.24", "Mo64": "C65 2.17, C66 2.32, 10 Mo at 2.65 to 3.16", "C65": "C66 1.40, Mo52 2.02, Mo49 2.15, Mo64 2.17", "H71": "Mo51 1.90, Mo52 2.03, Mo63 2.06"}, "bader_charges_e": {"Mo52": 0.52, "Mo64": 0.34, "C65": -0.88, "H71": -0.48, "sum over the atoms from the gas": -1.86}, "work_function_eV": 4.13, "dipole_e_Å": 0.44, "other_bonds_since_the_reactants": "Mo49–C65, Mo49–C66, Mo51–H71, Mo52–C65, Mo61–C66, Mo63–H71 and Mo64–C66 formed"}], "vibrations_at_its_top": {"method": "r²SCAN+rVV10, harmonic, with imaginary wavenumbers written as negative", "moving_atoms": "C6H10", "zero_point_energy_less_the_reactants_eV": -0.18, "wavenumbers_per_cm": [3094, 3084, 3042, 3024, 3020, 3012, 2992, 2944, 2702, 1487, 1484, 1468, 1449, 1413, 1396, 1358, 1332, 1313, 1279, 1259, 1233, 1223, 1217, 1112, 1097, 1062, 1011, 943, 907, 890, 829, 823, 753, 610, 526, 427, 414, 365, 305, 270, 246, 195, 121, 100, 83, 53, 24, -953]}, "positions_Å": {"the saddle": "Mo49 3.63 5.13 12.64; Mo52 4.65 2.52 12.69; Mo61 0.89 5.17 12.66; Mo64 1.77 2.55 12.59; C65 3.28 3.43 13.94; C66 2.12 4.20 14.18; C67 1.54 4.52 15.54; C68 1.01 3.29 16.30; C69 -0.33 2.78 15.81; C70 -0.85 1.59 16.60; H71 3.21 2.03 13.96; H72 0.73 5.26 15.44; H73 2.33 5.01 16.13; H74 1.76 2.49 16.25; H75 0.91 3.56 17.36; H76 -0.20 2.45 14.75; H77 -1.07 3.59 15.80; H78 -0.95 1.84 17.66; H79 -0.16 0.74 16.52; H80 -1.82 1.26 16.23", "the path's end": "Mo49 3.63 5.14 12.63; Mo51 5.47 -0.02 12.61; Mo52 4.61 2.53 12.74; Mo61 0.87 5.18 12.65; Mo63 2.71 0.01 12.59; Mo64 1.79 2.57 12.58; C65 3.26 3.46 13.91; C66 2.13 4.23 14.17; C67 1.54 4.56 15.53; C68 1.02 3.33 16.29; C69 -0.31 2.78 15.78; C70 -0.81 1.58 16.56; H71 4.21 0.82 13.76; H72 0.73 5.29 15.43; H73 2.32 5.06 16.11; H74 1.78 2.54 16.25; H75 0.89 3.60 17.34; H76 -0.15 2.46 14.72; H77 -1.06 3.58 15.76; H78 -0.94 1.83 17.61; H79 -0.10 0.75 16.49; H80 -1.77 1.23 16.17"}}], "rates": {"about": "Rates are by transition-state theory, from each named method's energies on r²SCAN+rVV10's structures, with a value for each temperature. The spread is the range of the methods' logarithms. rev-vdW-DF2 and optB88-vdW are close kin, so their agreement shows little. Gases are ideal, with their translation, rigid rotation, symmetry number and spin. Calculated vibrations are r²SCAN+rVV10's harmonic ones, of the whole molecule and of the surface's light atoms that it engages. A small imaginary one counts as real, and any under 50 cm⁻¹ is raised to that. Every site is taken to cover 0.2 nm², to match the calculated one, to ignore its neighbours and to trap each molecule that strikes it while it's empty. Desorption follows from that by detailed balance. “At once” marks a constant over kT/h, about 10¹³ s⁻¹, where this theory fails and no spread is given. A reaction's rate is how fast an unreacted site is converted for good, if that were its only reaction. A product can fall back until its by-product leaves, or until a further step uses it up, which is assumed to take a second. Only the time that a site spends unreacted is counted, so a rate can exceed that step's. An H atom that splits off an arriving molecule on a metal is assumed not to return. The rate includes the wait for a molecule, so it can't exceed the collisions, and methods that all reach that limit may still differ on the barrier. Tunnelling, other conformers and a weakly bound molecule's free gliding are left out, so the spread isn't the whole error. These are single steps on an ideal face, and not rates of growth.", "celsius": [150, 250, 350, 450], "gas_pressure_Pa": 10, "log10_collisions_with_a_site_per_second": [4.5, 4.4, 4.4, 4.3], "the_whole_molecule": {"vibrations": "calculated", "entropy_of_adsorption_J_per_mol_K_at_250_C_and_1_bar": -211, "desorption": {"log10_prefactor_per_second_at_250_C": 19.2, "arrhenius_activation_energy_eV_at_250_C": {"r²SCAN+rVV10": 4.64, "rev-vdW-DF2": 4.25, "optB88-vdW": 4.12}, "log10_rate_constant_per_second": {"r²SCAN+rVV10": [-36.0, -25.5, -18.3, -13.2], "rev-vdW-DF2": [-31.4, -21.7, -15.2, -10.5], "optB88-vdW": [-29.9, -20.5, -14.2, -9.6], "spread": [6.1, 5.0, 4.1, 3.6]}}, "log10_share_of_sites_taken_if_it_did_not_react": {"r²SCAN+rVV10": [0.0, 0.0, 0.0, 0.0], "rev-vdW-DF2": [0.0, 0.0, 0.0, 0.0], "optB88-vdW": [0.0, 0.0, 0.0, 0.0], "spread": [0.0, 0.0, 0.0, 0.0]}}, "reactions": [{"equation": "BuCCH → C₆H₉* + H*, by C–H scission", "note": "By r²SCAN+rVV10 at 250 °C its H could return within a second, so its rate holds only if that H is carried off.", "vibrations": "calculated", "over_its_transition_state_from_the_bound_molecule": {"log10_prefactor_per_second_at_250_C": 13.4, "arrhenius_activation_energy_eV_at_250_C": {"r²SCAN+rVV10": 0.99, "rev-vdW-DF2": 0.95, "optB88-vdW": 1.0}, "log10_rate_constant_per_second": {"r²SCAN+rVV10": [1.6, 3.9, 5.4, 6.5], "rev-vdW-DF2": [2.2, 4.3, 5.8, 6.9], "optB88-vdW": [1.6, 3.8, 5.4, 6.5], "spread": [0.6, 0.5, 0.4, 0.4]}}, "log10_reverse_rate_constant_per_second": {"r²SCAN+rVV10": [-0.4, 2.3, 4.0, 5.3], "rev-vdW-DF2": [0.7, 3.1, 4.7, 5.9], "optB88-vdW": [0.2, 2.7, 4.5, 5.7], "spread": [1.1, 0.8, 0.7, 0.6]}, "log10_chance_that_a_colliding_molecule_reacts_before_it_leaves": {"r²SCAN+rVV10": [0.0, 0.0, 0.0, 0.0], "rev-vdW-DF2": [0.0, 0.0, 0.0, 0.0], "optB88-vdW": [0.0, 0.0, 0.0, 0.0], "spread": [0.0, 0.0, 0.0, 0.0]}, "log10_rate_per_site_per_second": {"r²SCAN+rVV10": [1.6, 3.8, 4.3, 4.3], "rev-vdW-DF2": [2.2, 4.1, 4.4, 4.3], "optB88-vdW": [1.6, 3.7, 4.3, 4.3], "spread": [0.6, 0.4, 0.1, 0.0]}}]}, "run_times": ["placing of the adsorbate's starts, by geometry alone: 3 s on 4 vCPUs (AMD EPYC).", "relaxations with a learned potential, and not DFT, 2 runs (80 atoms): 1 to 34 s each on one shared H100.", "anneals by molecular dynamics, and relaxations with a learned potential, and not DFT, 2 runs (80 atoms): 23 to 27 s each on one shared H100.", "search for poses with the learned potential PET-MAD-S 1.6.0 and D3 (80 atoms): 719 s on 16 vCPUs (AMD EPYC).", "r²SCAN+rVV10 relaxation, with the learned potential PET-MAD choosing the steps, 8 runs (64 to 80 atoms): 118 to 324 s each on 16 vCPUs (AMD EPYC, Intel Xeon).", "r²SCAN+rVV10 single point, with a search for lower electronic states, 6 runs (64 to 80 atoms): 643 to 1,569 s each on 16 vCPUs (AMD EPYC, Intel Xeon).", "r²SCAN+rVV10 relaxation of a molecule in the DFT code, with the learned potential PET-MAD choosing the steps (16 atoms): 31 s on 8 vCPUs (AMD EPYC).", "r²SCAN+rVV10 single point of a molecule in the DFT code, with a search for lower electronic states (16 atoms): 55 s on 8 vCPUs (AMD EPYC).", "search for the step's paths with the learned potential PET-MAD and D3(BJ) (80 atoms): 715 s on 16 vCPUs (AMD EPYC).", "r²SCAN+rVV10 search for saddles and their ends in the DFT code, with the learned potential PET-MAD choosing the steps (80 atoms): 7,531 s on 32 vCPUs (Intel Xeon).", "rev-vdW-DF2 single point of a molecule in the DFT code, with a search for lower electronic states (16 atoms): 47 s on 8 vCPUs (Intel Xeon).", "optB88-vdW single point of a molecule in the DFT code, with a search for lower electronic states (16 atoms): 22 s on 8 vCPUs (AMD EPYC).", "RPBE single point of a molecule in the DFT code, with a search for lower electronic states (16 atoms): 26 s on 8 vCPUs (Intel Xeon).", "rev-vdW-DF2 single point, with a search for lower electronic states, 2 runs (64 to 80 atoms): 342 to 431 s each on 16 vCPUs (AMD EPYC, Intel Xeon).", "optB88-vdW single point, with a search for lower electronic states, 2 runs (64 to 80 atoms): 237 to 615 s each on 16 vCPUs (AMD EPYC).", "RPBE single point, with a search for lower electronic states, 2 runs (64 to 80 atoms): 231 to 284 s each on 16 vCPUs (AMD EPYC).", "rev-vdW-DF2 single points on 3 structures in the DFT code, with a search for lower electronic states (80 atoms): 2,207 s on 16 vCPUs (AMD EPYC).", "optB88-vdW single points on 3 structures in the DFT code, with a search for lower electronic states (80 atoms): 1,392 s on 16 vCPUs (Intel Xeon).", "RPBE single points on 3 structures in the DFT code, with a search for lower electronic states (80 atoms): 1,577 s on 16 vCPUs (Intel Xeon).", "r²SCAN+rVV10 force constants by finite differences in the DFT code, 12 runs (80 atoms): 886 to 4,503 s each on 16 vCPUs (AMD EPYC, Intel Xeon).", "r²SCAN+rVV10 force constants by finite differences in the DFT code (16 atoms): 1,044 s on 8 vCPUs (Intel Xeon)."]}